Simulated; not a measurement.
{"formula": "MgAg2In", "space_group": "Fm-3m", "property": "Raman spectrum", "method": {"name": "harmonic modes at Γ, from force constants by perturbation theory in r²SCAN", "program": "The DFT code, with our own scripts for the modes and their symmetries", "known_error": "In our tests on 8 metals, half of 23 measured Raman lines were met within 2.1%, but three were 13 to 15% off."}, "notes": ["The lines' areas aren't calculated.", "The k-points can move a metal's low modes far: in our tests a denser mesh raised one by half in one metal, and made a large imaginary one real in another."], "caution": "Some of these results are doubtful; see the notes after them.", "values": {"lines_allowed_by_symmetry": 1, "strongest_line_cm-1": 85, "strongest_line_percent_of_area": null, "strongest_line_efficiency_1e-9_per_cm_per_sr": null, "total_efficiency_1e-9_per_cm_per_sr": null, "lines": [{"frequency_cm-1": 85, "symmetry": "T2g", "kinetic_energy_and_motion": "Ag 100%"}], "optical_modes_by_where_symmetry_allows_them": {"Raman": "T2g", "infrared": "2T1u"}}, "structure": {"cell": {"a": 6.69}, "sites": [["Mg", "4a", 0, 0, 0], ["Ag", "8c", 0.25, 0.25, 0.25], ["In", "4b", 0.5, 0.5, 0.5]], "relaxed_in": "r²SCAN", "starting_structure": "a calculated one from the Materials Project"}, "ground_state": {"method": "r²SCAN", "program": "dft", "energy_above_hull_meV_per_atom": 0, "magnetic_order": "none"}, "notes_on_the_results": {"notes": ["In r²SCAN the crystal has no gap, so any laser would be in resonance.", "A separate calculation of its harmonic spectrum, by frozen waves, found no imaginary mode at its own wavevectors."]}, "run_times": {"this_property": ["r²SCAN DFPT Γ-point phonons with their ground state (4 atoms, 14×14×14 k-mesh): 2.0 min on 16 vCPUs (AMD EPYC)."]}}